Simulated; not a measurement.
{"stack_from_the_bottom_up": "NiAl(110) | about 10 Å of melt-quenched Ta3SiN2 | NiAl(110)", "subject": "The electrical resistance and the adhesion of a thin melt-quenched film between two conductors, as at the floor of a via in a chip's wiring.", "series": ["Conductors on both sides of about 10 Å of melt-quenched Ta3SiN2 (what changes is the conductor)", "Liners between two crystals of NiAl(110) (what changes is the liner, which is one sheet, a film of about 1 nm, or a few such films)"], "method": {"structure": "Plane-wave PAW r²SCAN in our DFT code, at 0 K, with a smooth cutoff centred on 510 eV and no spin–orbit coupling. The slab has 226 atoms and 93 Å², with vacuum beyond it and a dipole correction. Its crystals share one plane lattice, at which each bulk was relaxed along the normal. Each lead's outer planes keep that bulk's spacing, and the upper ones move as one block. The rest was relaxed with 8 k-points in the plane and 0.2 eV of Gaussian smearing, without spin.", "search": "The film's atoms were placed at random and heated to 4750 K between frozen leads, at a chosen density, on the learned potential PET-MAD-XS. It was cooled at once or within up to 7 ps (with every mass set to 40 u), and then briefly warmed to 700 K with the leads and its thickness free. Of 45 such quenches, PET-MAD picked the lowest that kept both leads whole and were nowhere much ordered, or else the least ordered. r²SCAN relaxed 3, which can order one further, and its lowest is given. So they're small samples of a very fast quench, chosen against order, and neither the film's lowest form nor a deposited film.", "resistance": "Landauer transmission at zero bias between two semi-infinite perfect crystals, from plane-wave PAW DFT in our DFT code, in r²SCAN, PBEsol and LAK (the meta-GGA of Lebeda, Aschebrock and Kümmel), all on one structure. The junction's potential comes from a slab of 386 atoms, with about 15 Å or more of each crystal, k-points that span 38 Å or more, a Gaussian smearing of 0.1 eV and no search for lower electronic states. Each crystal's potential comes from a bulk run of its own. The plane waves fade out smoothly around 510 eV in r²SCAN, 480 eV in PBEsol and 570 eV in LAK. The conductance per area, G, is averaged over the electrons' energies at 300 K, with the atoms at rest, and is summed over 52 inequivalent k-points in r²SCAN, on a fixed mesh of 10×10. With G₁ and G₂ the perfect crystals' ballistic conductances, the specific resistance is 1/G − (1/G₁ + 1/G₂)/2, a formula that takes the arriving electrons' directions to be randomised. 1 fΩ m² is 10⁻¹⁵ Ω m².", "adhesion": "The stack is parted at the weakest rigid cut that was found, which may run through the film, along one of its faces or just inside a lead. The rigid work of separation leaves each half's atoms as they were. The potentials ranked 80 partings, and r²SCAN their best 3. The relaxed work is the same cut's, and is lowered by any energy that the quenched film frees by rearranging, so that cut or another may relax to much less. The whole film is also parted rigidly from each lead, which strips off any of its light atoms that have bonded to that lead, and can leave one with no neighbour. Each half keeps the stack's plane lattice, and for the relaxed work was shaken and relaxed by r²SCAN, with no search for reconstructions. The energies are single points with 20 k-points and 0.15 eV of smearing, extrapolated to none, each with a search for lower electronic states, which tries other magnetic orders in r²SCAN only. PBEsol and RPBE use r²SCAN's structures, scaled evenly to their own mean volume of the two leads."}, "checks_and_errors": {"resistance": "This method missed its lab check. On sharp joins of 27 pairs of elemental metals, the main method differed from the resistances measured in cold, mostly sputtered multilayers by a factor of 1.8 on average, with 16 too high, and several off by over threefold. A magnet counted by a quarter of the sum of its two spins' resistances. Without the 4 pairs that mix most in those samples the mean factor was 1.6. Where two pairs' measurements differ by over 75%, it ordered them rightly 83% of the time. Through a layer of h-BN it was many orders of magnitude under the one measurement, whose transferred sheet may not have been in clean contact. We found no usable measurement for a conducting liner, a residue or a compound's join. As a second code, SIESTA with TBtrans repeated 88 of our smaller junctions in PBEsol, on the same structures and by the same formula. Of those, 53 had a liner or residue, and 81 were drawn at random. It gave no result on 2 more. It hadn't finished 2 more. Our DFT code's whole resistance differed from SIESTA's by a median 1.9%, and by at most 17%.", "adhesion": "Works of adhesion missed our lab check, on 12 similar pairs, nearly all with Cu. Clean cells at 0 K differed from the measurements, most of which were made hot, by 99% of their size on average (10 too high).", "our_tests_of_these_stacks": "In 12 stacks without a quenched film, longer leads with refined k-points moved the resistance by under 4%, but by 9% through graphene, and in eight denser k-points moved the work by under 1%. The other samples show how much the arrangement matters. No wider repeat or slower quench was tried.", "limits": "Each sample is one small periodic patch, whose atoms are at rest. Semilocal functionals can make an oxide or a nitride conduct too well."}, "layers_in_r²SCAN": {"lower NiAl": {"crystal": "CsCl type", "surface_cells": 8, "principal_strains_in_the_plane_percent": [0.0, 0.0], "strain_along_the_normal_percent": 0.0}, "Ta3SiN2": {"atoms": {"Ta": 33, "Si": 11, "N": 22}, "atoms_per_nm2": 71.1, "range_of_their_heights_A": 8.85}, "upper NiAl": {"crystal": "CsCl type", "surface_cells": 8, "principal_strains_in_the_plane_percent": [0.0, 0.0], "strain_along_the_normal_percent": 0.0, "least_angle_between_its_closest_rows_and_those_of_the_crystal_below_deg": 0}}, "resistance": {"by_method": {"r²SCAN": {"specific_resistance_fOhm_m2": 3.22, "conductance_per_fOhm_m2": 0.2386, "perfect_crystal's_ballistic_conductance_per_fOhm_m2": 1.03, "percent_of_channels_reflected": 76.9, "change_in_the_resistance_on_every_other_k_point_percent": -2.4}, "PBEsol": {"specific_resistance_fOhm_m2": 3.04, "conductance_per_fOhm_m2": 0.2506, "perfect_crystal's_ballistic_conductance_per_fOhm_m2": 1.05, "percent_of_channels_reflected": 76.1, "change_in_the_resistance_on_every_other_k_point_percent": -2.1}, "LAK": {"specific_resistance_fOhm_m2": 3.34, "conductance_per_fOhm_m2": 0.2314, "perfect_crystal's_ballistic_conductance_per_fOhm_m2": 1.02, "percent_of_channels_reflected": 77.4, "change_in_the_resistance_on_every_other_k_point_percent": -2.5}}, "range_across_methods_as_percent_of_their_mean": 9.7, "what_it_adds_to_a_via_of_10_by_10_nm_in_r²SCAN_ohm": 32.2}, "adhesion": {"the weakest cut": {"rigid_work_of_separation_J_m2": {"r²SCAN": 3.57, "PBEsol": 3.72, "RPBE": 2.97}, "relaxed_work_of_separation_J_m2": {"r²SCAN": 2.81, "PBEsol": 2.95, "RPBE": 2.23}, "where": "The cut leaves the film whole, and tears 1 Ni from the upper lead.", "work_functions_of_the_relaxed_faces_in_r²SCAN_eV": {"lower half": 4.51, "upper half": 4.82}}, "lower NiAl | Ta3SiN2": {"rigid_work_of_parting_the_whole_film_from_that_lead_J_m2": {"r²SCAN": 3.69, "PBEsol": 3.87, "RPBE": 3.09}}, "Ta3SiN2 | upper NiAl": {"rigid_work_of_parting_the_whole_film_from_that_lead_J_m2": {"r²SCAN": 3.93, "PBEsol": 4.13, "RPBE": 3.3}}}, "other_samples": [{"r²SCAN_energy_over_the_given_form_J_m2": 0.028, "r²SCAN_specific_resistance_fOhm_m2": 3.63, "r²SCAN_rigid_work_of_separation_J_m2": 3.38, "r²SCAN_relaxed_work_of_separation_J_m2": 2.63, "notes": ["The film is disordered, apart from any layering.", "The cut parts the whole film cleanly from the upper lead.", "As the halves relaxed, 4 of the film's 66 atoms moved by over 0.5 Å, and the furthest went 1.3 Å."]}, {"r²SCAN_energy_over_the_given_form_J_m2": 0.119, "r²SCAN_specific_resistance_fOhm_m2": 3.18, "r²SCAN_rigid_work_of_separation_J_m2": 3.48, "r²SCAN_relaxed_work_of_separation_J_m2": 2.7, "notes": ["The film is disordered, apart from any layering.", "The cut leaves the film whole, and tears 1 Ni from the lower lead.", "As the halves relaxed, 12 of the film's 66 atoms moved by over 0.5 Å, and the furthest went 1.1 Å.", "On parting, 1 Ni of the leads moved by over 1 Å (up to 1.5), and the relaxed work includes whatever that rebuilding gains."]}], "with_copper_for_comparison": {"Cu(111) | about 10 Å of melt-quenched Ta3SiN2 | Cu(111)": {"specific_resistance_fOhm_m2": {"r²SCAN": 2.6, "PBEsol": 2.48, "LAK": 2.68}, "rigid_work_of_separation_J_m2": {"r²SCAN": 2.78, "PBEsol": 2.98, "RPBE": 2.13}, "notes": ["The cut parts the whole film cleanly from the lower lead."]}}, "bonds_and_charges_in_r²SCAN": {"Ta3SiN2": {"its_atoms": {"Ta": {"atoms": 33}, "Si": {"atoms": 11}, "N": {"atoms": 22}}, "their_neighbours": {"N-N": {"shortest_A": 2.4}, "N-Al": {"shortest_A": 1.96, "within_2.3_A": {"for_each_atom": 0.1, "mean_A": 2.07}}, "N-Si": {"shortest_A": 1.74, "within_2.18_A": {"for_each_atom": 0.1, "mean_A": 1.81}}, "N-Ni": {"shortest_A": 3.22}, "N-Ta": {"shortest_A": 1.99, "within_2.59_A": {"for_each_atom": 4.4, "mean_A": 2.14}}, "Si-N": {"shortest_A": 1.74, "within_2.18_A": {"for_each_atom": 0.3, "mean_A": 1.81}}, "Si-Al": {"shortest_A": 2.36, "within_2.78_A": {"for_each_atom": 0.8, "mean_A": 2.54}}, "Si-Si": {"shortest_A": 2.32, "within_2.66_A": {"for_each_atom": 0.4, "mean_A": 2.37}}, "Si-Ni": {"shortest_A": 2.2, "within_2.89_A": {"for_each_atom": 1.2, "mean_A": 2.36}}, "Si-Ta": {"shortest_A": 2.42, "within_3.07_A": {"for_each_atom": 4.8, "mean_A": 2.71}}, "Ta-N": {"shortest_A": 1.99, "within_2.59_A": {"for_each_atom": 2.9, "mean_A": 2.14}}, "Ta-Al": {"shortest_A": 2.76, "within_3.19_A": {"for_each_atom": 0.7, "mean_A": 2.91}}, "Ta-Si": {"shortest_A": 2.42, "within_3.07_A": {"for_each_atom": 1.6, "mean_A": 2.71}}, "Ta-Ni": {"shortest_A": 2.47, "within_3.3_A": {"for_each_atom": 0.8, "mean_A": 2.84}}, "Ta-Ta": {"shortest_A": 2.86, "within_3.48_A": {"for_each_atom": 7.2, "mean_A": 3.12}}}, "the_leads'_atoms_within_its_range_of_heights": {"Ni": {"atoms": 1}}, "the_leads'_atoms_that_it_touches_beyond_that_range": {"Al": {"atoms": 16}, "Ni": {"atoms": 15}}}, "the leads' deeper relaxed planes": {"lower NiAl": {"Al": {"atoms": 16}, "Ni": {"atoms": 16}}, "upper NiAl": {"Ni": {"atoms": 16}, "Al": {"atoms": 16}}}}, "notes": ["The film is disordered, apart from any layering: in its most ordered slice of 16 heavy atoms, the strongest Bragg peak off the normal has 0.83 of a lattice's amplitude, against 0.72 for random places.", "Of its 22 N atoms, the lower lead bonds to 1 and the upper to 2.", "As the halves relaxed, 6 of the film's 66 atoms moved by over 0.5 Å, and the furthest went 1.4 Å."], "structure": {"about": "The relaxed slab. Its first 32 atoms and its next 32 are perfect crystal, which the lower and the upper lead continue.", "cell_A": [[9.9204, 0.0, 0.0], [3.3068, 9.353, 0.0], [0.0, 0.0, 42.0]], "atoms_A": [["Al", 9.094, 4.676, 8.525], ["Al", 2.48, 7.015, 8.525], ["Al", 2.48, 0.0, 8.525], ["Al", 5.787, 2.338, 8.525], ["Al", 0.827, 2.338, 8.525], ["Al", 4.133, 4.676, 8.525], ["Al", 7.44, 7.015, 8.525], ["Al", 7.44, 0.0, 8.525], ["Ni", 6.614, 4.676, 8.525], ["Ni", 9.92, 7.015, 8.525], ["Ni", 0.0, 0.0, 8.525], ["Ni", 3.307, 2.338, 8.525], ["Ni", 8.267, 2.338, 8.525], ["Ni", 1.653, 4.676, 8.525], ["Ni", 4.96, 7.015, 8.525], ["Ni", 4.96, 0.0, 8.525], ["Al", 7.44, 3.507, 6.5], ["Al", 10.747, 5.846, 6.5], ["Al", 4.133, 8.184, 6.5], ["Al", 4.133, 1.169, 6.5], ["Al", 9.094, 1.169, 6.5], ["Al", 2.48, 3.507, 6.5], ["Al", 5.787, 5.846, 6.5], ["Al", 9.094, 8.184, 6.5], ["Ni", 4.96, 3.507, 6.5], ["Ni", 8.267, 5.846, 6.5], ["Ni", 11.574, 8.184, 6.5], ["Ni", 1.653, 1.169, 6.5], ["Ni", 6.614, 1.169, 6.5], ["Ni", 9.92, 3.507, 6.5], ["Ni", 3.307, 5.846, 6.5], ["Ni", 6.614, 8.184, 6.5], ["Ni", 1.091, 1.243, 32.697], ["Ni", 4.398, 3.581, 32.697], ["Ni", 7.705, 5.919, 32.697], ["Ni", 11.011, 8.258, 32.697], ["Ni", 6.051, 8.258, 32.697], ["Ni", 6.051, 1.243, 32.697], ["Ni", 9.358, 3.581, 32.697], ["Ni", 2.744, 5.919, 32.697], ["Al", 3.571, 1.243, 32.697], ["Al", 6.878, 3.581, 32.697], ["Al", 10.185, 5.919, 32.697], ["Al", 3.571, 8.258, 32.697], ["Al", 8.531, 8.258, 32.697], ["Al", 8.531, 1.243, 32.697], ["Al", 1.918, 3.581, 32.697], ["Al", 5.224, 5.919, 32.697], ["Ni", 2.744, 2.412, 34.722], ["Ni", 6.051, 4.75, 34.722], ["Ni", 9.358, 7.088, 34.722], ["Ni", 9.358, 0.074, 34.722], ["Ni", 4.398, 0.074, 34.722], ["Ni", 7.705, 2.412, 34.722], ["Ni", 11.011, 4.75, 34.722], ["Ni", 4.398, 7.088, 34.722], ["Al", 5.224, 2.412, 34.722], ["Al", 8.531, 4.75, 34.722], ["Al", 11.838, 7.088, 34.722], ["Al", 1.918, 0.074, 34.722], ["Al", 6.878, 0.074, 34.722], ["Al", 10.185, 2.412, 34.722], ["Al", 3.571, 4.75, 34.722], ["Al", 6.878, 7.088, 34.722], ["Al", 4.318, 8.242, 14.515], ["Al", 4.07, 1.2, 14.489], ["Al", 7.401, 3.522, 14.535], ["Al", 10.734, 5.789, 14.662], ["Al", 5.798, 5.812, 14.586], ["Al", 9.201, 8.094, 14.71], ["Al", 8.973, 1.223, 14.756], ["Al", 2.504, 3.496, 14.811], ["Ni", 11.871, 7.929, 14.876], ["Ni", 1.424, 1.306, 14.571], ["Ni", 4.928, 3.524, 14.431], ["Ni", 8.262, 5.833, 14.485], ["Ni", 3.342, 5.726, 14.534], ["Ni", 6.82, 8.053, 14.786], ["Ni", 6.484, 1.28, 14.682], ["Ni", 9.894, 3.544, 14.537], ["Al", 2.481, 7.017, 12.605], ["Al", 2.5, 0.008, 12.584], ["Al", 5.784, 2.303, 12.528], ["Al", 9.088, 4.664, 12.524], ["Al", 4.123, 4.682, 12.496], ["Al", 7.424, 7.029, 12.546], ["Al", 10.764, 9.318, 12.687], ["Al", 10.714, 2.368, 12.526], ["Ni", 9.914, 6.999, 12.624], ["Ni", 9.905, 0.021, 12.638], ["Ni", 3.254, 2.371, 12.578], ["Ni", 6.592, 4.673, 12.522], ["Ni", 1.669, 4.696, 12.593], ["Ni", 4.962, 7.004, 12.558], ["Ni", 8.312, 9.3, 12.639], ["Ni", 8.255, 2.283, 12.613], ["Al", 10.738, 5.855, 10.561], ["Al", 4.127, 8.205, 10.565], ["Al", 4.144, 1.157, 10.569], ["Al", 7.447, 3.479, 10.545], ["Al", 2.48, 3.52, 10.539], ["Al", 5.772, 5.851, 10.524], ["Al", 9.096, 8.172, 10.565], ["Al", 9.1, 1.161, 10.561], ["Ni", 8.24, 5.825, 10.525], ["Ni", 11.57, 8.192, 10.584], ["Ni", 1.679, 1.185, 10.539], ["Ni", 4.972, 3.495, 10.521], ["Ni", 9.929, 3.519, 10.505], ["Ni", 3.28, 5.871, 10.524], ["Ni", 6.605, 8.187, 10.539], ["Ni", 6.629, 1.141, 10.549], ["Ni", 9.352, 7.062, 26.654], ["Ni", 9.455, 0.061, 26.728], ["Ni", 2.608, 2.503, 26.791], ["Ni", 6.079, 4.728, 26.652], ["Ni", 11.014, 4.604, 26.783], ["Ni", 4.389, 7.112, 26.633], ["Ni", 7.802, 8.768, 25.085], ["Ni", 7.678, 2.406, 26.484], ["Al", 11.805, 7.139, 26.386], ["Al", 2.001, 0.06, 26.656], ["Al", 5.203, 2.43, 26.694], ["Al", 8.584, 4.748, 26.922], ["Al", 3.525, 4.757, 26.434], ["Al", 6.829, 7.053, 26.495], ["Al", 6.841, 0.081, 26.53], ["Al", 10.163, 2.367, 26.301], ["Ni", 10.999, 8.261, 28.559], ["Ni", 1.127, 1.228, 28.639], ["Ni", 4.392, 3.598, 28.616], ["Ni", 7.643, 6.045, 28.637], ["Ni", 2.728, 5.932, 28.477], ["Ni", 6.027, 8.258, 28.704], ["Ni", 6.093, 1.256, 28.668], ["Ni", 9.435, 3.454, 28.659], ["Al", 3.569, 8.224, 28.671], ["Al", 3.596, 1.24, 28.65], ["Al", 6.902, 3.583, 28.67], ["Al", 10.192, 5.93, 28.688], ["Al", 5.198, 5.925, 28.624], ["Al", 8.509, 8.315, 28.577], ["Al", 8.535, 1.228, 28.611], ["Al", 1.932, 3.597, 28.782], ["Ni", 9.362, 0.063, 30.668], ["Ni", 2.766, 2.398, 30.708], ["Ni", 6.048, 4.763, 30.664], ["Ni", 9.343, 7.093, 30.671], ["Ni", 4.394, 7.092, 30.68], ["Ni", 4.401, 0.07, 30.665], ["Ni", 7.713, 2.397, 30.652], ["Ni", 10.994, 4.767, 30.728], ["Al", 1.913, 0.078, 30.689], ["Al", 5.234, 2.424, 30.672], ["Al", 8.528, 4.747, 30.644], ["Al", 11.834, 7.084, 30.639], ["Al", 6.872, 7.092, 30.697], ["Al", 6.888, 0.058, 30.662], ["Al", 10.196, 2.394, 30.697], ["Al", 3.567, 4.769, 30.656], ["Ta", 7.744, 9.15, 22.239], ["Ta", 7.385, 0.17, 21.872], ["Si", 9.778, 1.56, 18.976], ["Si", 10.738, 9.214, 16.354], ["Ta", 10.647, 2.766, 16.841], ["N", 6.572, 4.559, 17.193], ["Ta", 3.358, 9.21, 17.056], ["Ta", 8.402, 7.289, 19.856], ["Ta", 5.33, 8.18, 24.122], ["N", 5.174, 2.23, 17.648], ["N", 3.339, 4.821, 24.486], ["N", 2.64, 3.363, 16.83], ["N", 8.143, 5.87, 18.455], ["Ta", 6.571, 6.831, 17.213], ["Si", 2.491, 0.29, 16.236], ["Ta", 2.837, 6.403, 23.253], ["N", 10.267, 2.099, 24.093], ["Ta", 1.782, 3.53, 24.009], ["Ta", 2.332, 3.924, 18.914], ["Ta", 4.089, 6.624, 19.007], ["Ta", 11.404, 6.673, 17.441], ["N", 10.541, 4.731, 17.841], ["Si", 1.517, 4.149, 21.396], ["N", 3.74, 6.644, 21.197], ["N", 7.849, 5.483, 20.931], ["Ta", 2.527, 1.738, 21.233], ["N", 7.441, 8.412, 18.335], ["Ta", 5.047, 1.696, 19.727], ["Ta", 6.198, 1.584, 24.205], ["Si", 3.535, 1.452, 25.089], ["Ta", 7.484, -0.006, 18.931], ["Ta", 4.517, 4.077, 16.96], ["N", 6.099, 3.138, 20.636], ["Ta", 4.236, 4.494, 21.283], ["Ta", 9.984, 7.931, 24.145], ["N", 5.248, 3.591, 23.094], ["Ta", 5.647, 9.342, 18.795], ["N", 11.956, 8.681, 20.487], ["Si", 10.023, 5.436, 24.947], ["Si", 7.559, 6.83, 23.744], ["Ta", 7.222, 2.443, 17.142], ["Ta", 9.58, 2.408, 22.093], ["Ta", 8.701, 4.863, 16.724], ["Si", 4.068, 2.32, 23.002], ["Si", 7.721, 2.418, 19.92], ["Ta", 9.518, 5.647, 22.324], ["Si", 7.632, 4.128, 24.856], ["Ta", 5.314, 5.313, 24.279], ["N", 0.7, 1.126, 20.477], ["N", 10.931, 7.301, 22.459], ["N", 5.683, 9.022, 22.215], ["N", 10.291, 7.3, 18.965], ["Ta", 3.746, 8.766, 21.515], ["Ta", 7.099, 4.067, 22.318], ["Ta", 6.008, 6.847, 21.559], ["Ta", 11.491, 6.666, 20.49], ["N", 9.085, 9.282, 20.565], ["Ta", 8.993, 0.596, 24.362], ["N", 7.728, 1.932, 22.927], ["Ta", 4.978, 0.348, 16.952], ["N", 3.373, 8.38, 23.525], ["Ta", 6.491, 4.844, 19.339], ["N", 4.352, 4.542, 19.116], ["Si", 3.921, 6.705, 16.445], ["Ta", 9.374, 4.361, 19.599], ["N", 3.013, 1.899, 19.274]]}, "run_times": ["r²SCAN relaxation of a bulk crystal, in our DFT code (2 atoms): 10 s on 8 vCPUs (AMD EPYC).", "r²SCAN relaxation of the bulk crystals on their common plane lattice, in our DFT code (2 atoms): 12 s on 16 vCPUs (AMD EPYC).", "melting and quenching of the film with the learned potentials PET-MAD-XS and PET-MAD (226 atoms): 1,489 s on 16 vCPUs (Intel Xeon).", "r²SCAN relaxation of the stack, in our DFT code, 3 runs (226 atoms): 67 to 87 s each on one H100.", "r²SCAN single point, in our DFT code, 17 runs (146 to 226 atoms): 102 to 253 s each on one H100.", "search for the weakest rigid cut with the learned potentials PET-MAD-XS and PET-MAD, 3 runs (226 atoms): 127 to 229 s each on 16 vCPUs (AMD EPYC, Intel Xeon).", "r²SCAN single point, in our DFT code, 14 runs (48 to 80 atoms): 631 to 4,707 s each on 16 vCPUs (AMD EPYC, Intel Xeon, Intel Xeon 6975P-C).", "r²SCAN relaxation of one of the parted halves, in our DFT code, 2 runs (147 atoms): 58 to 71 s each on one H100.", "PBEsol relaxation of a bulk crystal, in our DFT code (2 atoms): 7 s on 16 vCPUs (AMD EPYC).", "PBEsol single point, in our DFT code, 5 runs (146 to 226 atoms): 50 to 79 s each on one H100.", "RPBE relaxation of a bulk crystal, in our DFT code (2 atoms): 10 s on 16 vCPUs (AMD EPYC).", "RPBE single point, in our DFT code, 5 runs (146 to 226 atoms): 64 to 107 s each on one H100.", "r²SCAN relaxation of one of the parted halves, in our DFT code, 3 runs (79 to 80 atoms): 169 to 270 s each on 16 vCPUs (Intel Xeon, Intel Xeon 6975P-C).", "PBEsol single point, in our DFT code, 3 runs (79 to 80 atoms): 331 to 509 s each on 16 vCPUs (AMD EPYC, Intel Xeon).", "RPBE single point, in our DFT code, 3 runs (79 to 80 atoms): 561 to 1,159 s each on 16 vCPUs (AMD EPYC 9755, Intel Xeon).", "PBEsol single point, in our DFT code (80 atoms): 486 s on 32 vCPUs (Intel Xeon).", "RPBE single point, in our DFT code (80 atoms): 756 s on 32 vCPUs (Intel Xeon).", "r²SCAN transmission in our DFT code, 3 runs (386 atoms): 168 to 205 s each on one H100.", "PBEsol transmission in our DFT code (386 atoms): 170 s on one H100.", "LAK transmission in our DFT code (386 atoms): 250 s on one H100.", "r²SCAN relaxation of one of the parted halves, in our DFT code (146 atoms): 1,212 s on 32 vCPUs (Intel Xeon)."]}